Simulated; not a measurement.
{"formula": "SrSiO3", "space_group": "C2/c", "property": "relaxed structure and ground state", "method": {"name": "r²SCANh", "program": "dft", "in_general": "The crystal is relaxed with density functional theory in a plane-wave PAW code, using r²SCANh, a hybrid of r²SCAN with a tenth of exact exchange, with spin. DFT starts from a learned potential's guess (PET-MAD or PET-OMat) where that lies near the starting structure, and from the starting structure too where the guess goes far. A few collinear magnetic orders are tried wherever a moment survives, and the relaxation keeps the starting symmetry unless such an order lowers it. All this is at 0 K, for perfectly ordered crystals, without zero-point energy, spin–orbit coupling, a Hubbard U or long-range dispersion forces. Here r²SCAN relaxes each crystal first and searches its magnetic orders. r²SCANh then relaxes it again on a coarser k-mesh, and its energy is corrected to the usual mesh by the change that r²SCAN shows between the two. That leaves an error of about 2 meV per atom in an insulator, and up to 20 in a metal. Where both functionals give a crystal no moments and a gap of over 0.15 eV, and r²SCAN shows that the coarser mesh displaces its structure, that is corrected in the same way."}, "values": {"volume_Å3_per_atom": 14.83, "density_g_per_cm3": 3.67, "formation_energy_eV_per_atom": -3.292, "band_gap_eV": 6.21, "least_direct_gap_eV": 6.27, "magnetic_order": "none"}, "structure": {"cell": {"a": 12.324, "b": 7.141, "c": 10.873, "beta": 111.6}, "sites": [["Sr", "4c", 0.25, 0.25, 0], ["Sr", "8f", 0.0869, 0.2403, 0.4991], ["Si", "4e", 0, 0.8314, 0.25], ["Si", "8f", 0.1238, 0.458, 0.2462], ["O", "4e", 0, 0.369, 0.25], ["O", "8f", 0.0471, 0.0656, 0.8891], ["O", "8f", 0.1065, 0.3107, 0.7481], ["O", "8f", 0.127, 0.408, 0.1051], ["O", "8f", 0.2222, 0.406, 0.3844]], "relaxed_in": "r²SCANh", "starting_structure": "a measured one from the Crystallography Open Database", "before_relaxation": {"space_group": "C2/c", "cell": {"a": 12.333, "b": 7.146, "c": 10.885, "beta": 111.57}, "sites": [["Sr", "4c", 0.25, 0.25, 0], ["Sr", "8f", 0.0873, 0.2396, 0.4992], ["Si", "4e", 0, 0.8319, 0.25], ["Si", "8f", 0.1241, 0.4574, 0.246], ["O", "4e", 0, 0.369, 0.25], ["O", "8f", 0.0468, 0.0658, 0.8888], ["O", "8f", 0.1072, 0.3097, 0.7495], ["O", "8f", 0.1272, 0.4067, 0.1045], ["O", "8f", 0.222, 0.4059, 0.3832]]}}, "measured": ["Measured at 293 K: a = 12.333 Å, b = 7.146 Å, c = 10.885 Å and β = 111.57° (Nishi, Acta Crystallographica C, 1997; COD 2006166). The relaxed volume is 0.3% smaller. In the measured cell, the relaxed fractional coordinates put every atom within 0.02 Å of its measured place."], "notes_on_the_results": {"notes": ["Relaxed SrSiO₃: space group C2/c, 30 atoms in the primitive cell, 14.83 Å³ per atom, 3.67 g/cm³", "Neighbours: Sr1 and Sr2 have 8 O at 2.45 to 2.73 Å. Si1 and Si2 have 4 O at 1.59 to 1.67 Å [SiO₄ tetrahedron, angles 105 to 125°]. O1 and O3 have 2 Si at 1.66 to 1.67 Å (135° apart) and 2 Sr at 2.68 to 2.69 Å. O2, O4 and O5 have 1 Si at 1.59 Å and 3 Sr at 2.45 to 2.73 Å. The shortest Si–Si distance is 3.08 Å and Sr–Si 3.32 Å.", "Formation energy: −3.292 eV per atom, from fcc Sr (space group Fm-3m, ferromagnetic in the lowest state that our search found in r²SCANh, unlike the real metal; the moments lower it by about 15 meV per atom), Si (space group Fd-3m) and O₂ molecules.", "Magnetism: no moments.", "r²SCAN had relaxed the crystal to 14.90 Å³ per atom.", "Band gap (r²SCANh): 6.21 eV, indirect, from a point near k = (0.08, 0, 0.31) to Γ. At their nearest, the two edges' k-points lie 0.21 Å⁻¹ apart. The least direct gap is 6.27 eV, at Γ. On this structure r²SCAN's gap is 5.36 eV, and its least direct gap is 5.41 eV. Here k is in the reciprocal axes of the conventional cell."]}, "run_times": {"this_calculation": ["r²SCAN single point, 3 runs (30 atoms): from 10 s (15 k-points) to 32 s (96 k-points) on 4 vCPUs, summing to 59 s.", "r²SCAN single point (30 atoms, 96 k-points): 9 s on 16 vCPUs (AMD EPYC).", "r²SCAN relaxation (30 atoms, 24 k-points, 5 steps): 20 s on 4 vCPUs (Intel Xeon 6975P-C).", "r²SCANh relaxation (30 atoms, 15 k-points, 5 steps): 47 s on 16 vCPUs (AMD EPYC).", "r²SCAN single point with band energies, 3 runs (30 atoms, 24 k-points): from 5 s (bands at 16 k-points) to 11 s (bands at 52 k-points) on 16 vCPUs (AMD EPYC), summing to 22 s.", "r²SCANh single point with band energies (30 atoms, 15 k-points, bands at 1 k-point): 16 s on 16 vCPUs (AMD EPYC).", "Together these used 30 vCPU-minutes."]}}